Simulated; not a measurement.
{"material": "amorphous Sn₇₂W₁₈Si₁₀ oxide", "nominal_atomic_percent": {"O": 68.55, "Si": 3.14, "Sn": 22.64, "W": 5.66}, "how_its_cells_were_made": "The learned potential PET-MAD-S 1.6 cooled 6 melts of about 102 atoms (starting temperature 3300 to 3700 K) at 73 to 82 K/ps, with its pressure corrected to DFT's, to 45% of their starting temperature, and then to 300 K in a few ps. VASP, in r²SCAN+rVV10 without spin, then relaxed each glass's atoms and volume at 0 K. Springs kept the hot anions from pairing. So fast a quench leaves more disorder than a real glass has, and the composition may really crystallise or unmix.", "cell": "Number 1 of 6. One cell's values scatter about the glass's.", "atoms_in_the_cell": {"O": 70, "Si": 3, "Sn": 23, "W": 6}, "structure": {"method": "A learned potential's quench, last relaxed in r²SCAN+rVV10 by our DFT code.", "cubic_cell_side_angstrom": 11.049, "positions_angstrom": {"O": [[3.8, 5.95, 3.71], [5.1, 8.11, 10.35], [8.56, 1.93, 9.99], [9.59, 1.51, 4.72], [6.48, 3.59, 8.21], [4.69, 5.23, 10.11], [10.42, 9.84, 3.54], [1.49, 5.99, 6.85], [3.84, 7.97, 2.25], [9.15, 4.2, 8.54], [1.38, 6.81, 4.18], [9.27, 6.74, 4.68], [7.99, 3.37, 5.66], [0.91, 5.35, 1.8], [3.13, 4.59, 8.3], [0.64, 2.01, 5.96], [9.13, 10.23, 0.64], [1.89, 10.56, 6.01], [8.28, 1.51, 1.7], [7.66, 9.98, 2.96], [10.81, 8.43, 5.91], [1.07, 5.42, 9.63], [0.7, 8.14, 2.06], [0.42, 10.87, 10.98], [0.65, 3.02, 8.32], [6.27, 5.23, 3.96], [3.39, 4.01, 2.18], [9.78, 0.3, 7.62], [1.74, 0.86, 8.88], [2.17, 10.53, 3.24], [2.7, 7.46, 8.85], [5.75, 8.31, 7.3], [2.49, 9.64, 0.74], [2.84, 8.18, 6.1], [5.84, 3.05, 2.33], [7.87, 7.84, 10.8], [8.62, 8.89, 7.86], [6.74, 6.34, 8.69], [4.82, 10.51, 2.75], [0.84, 9.54, 8.45], [9.07, 7.86, 2.21], [2.01, 1.56, 1.7], [7.63, 4.81, 10.69], [6.94, 1.02, 4.27], [5.55, 2.86, 5.53], [5.98, 8.06, 4.5], [10.4, 6.73, 7.98], [6.29, 8.25, 1.72], [4.36, 1.27, 1.14], [7.3, 1.2, 6.84], [3.67, 1.86, 3.99], [9.49, 4.04, 3.63], [3.54, 9.92, 7.88], [7.49, 6.35, 6.34], [10.51, 4.42, 5.98], [6.11, 2.7, 10.72], [3.98, 2.13, 7.94], [2.83, 6.47, 0.36], [10.97, 2.93, 0.27], [0.93, 3.18, 3.57], [5.68, 5.72, 1.33], [2.8, 3.55, 10.82], [7.77, 9.95, 5.74], [6.87, 10.59, 8.73], [4.92, 5.84, 6.72], [10.66, 0.83, 2.2], [6.47, 10.42, 0.57], [3.39, 4.17, 5.5], [4.55, 10.38, 5.49], [4.16, 10.5, 10.21]], "Si": [[7.01, 2.09, 5.52], [6.16, 6.75, 7.27], [3.29, 9.8, 6.27]], "Sn": [[0.69, 0.49, 7.21], [2.21, 6.75, 2.28], [11.03, 4.8, 7.92], [5.21, 9.46, 8.84], [0.72, 10.17, 1.87], [2.46, 2.74, 9.02], [4.68, 3.79, 7.15], [6.38, 1.33, 1.14], [6.34, 6.49, 10.61], [9.94, 1.25, 0.34], [4.6, 3.75, 3.84], [2.12, 10.24, 9.9], [1.4, 3.5, 1.48], [10.68, 7.88, 3.8], [6.13, 10.03, 4.34], [1.11, 7.89, 7.38], [4.64, 9.39, 0.94], [8.11, 5.05, 4.65], [9.14, 7.49, 6.62], [9.01, 0.35, 3.28], [5.47, 6.91, 3.0], [2.92, 6.16, 5.5], [4.77, 3.9, 0.68]], "W": [[3.32, 0.77, 2.67], [2.8, 5.89, 9.73], [10.67, 3.04, 4.75], [8.11, 10.62, 7.39], [8.04, 8.91, 1.21], [7.76, 3.53, 9.47]]}}, "density": {"method": "The volume that VASP's r²SCAN+rVV10 gave after the learned potential's quench.", "known_error": "It was 4% from the measured density (root mean square) in 45 oxide glasses and dense films.", "g_per_cm3": 6.2}, "thermal_conductivity": {"method": "Calculated by the harmonic theory of Allen and Feldman, in r²SCAN+rVV10 without spin, by our plane-wave PAW DFT code. That relaxed the cell's atoms again at its volume, to 0.003 eV/Å, and found its force constants by perturbation theory, at 500 eV and Γ. They were interpolated to 4×4×4 wavevectors, with the long-ranged forces of the Born charges. A mode's diffusivity sums its couplings to the others by the heat flux, and we gave that sum's delta function a Gaussian's standard deviation of 1.1 meV, which is four spacings of the lower half of the modes. The modes have Bose–Einstein statistics, and the structure is frozen at every temperature. Anharmonicity, the long free paths of sound waves, any electrons' heat and a film's interfaces are left out.", "known_error": "It usually reads low, and it failed its check on films. For about 55 bulk oxide glasses at room temperature, it gave a median 0.8 of the measured value, and 0.65 to 1.1 for eight in ten. About a quarter of those were measured as diffusivities, which we multiplied by our own heat capacities. For 19 oxide and nitride films the median was 0.8 too, but that range was 0.5 to 1.6, and it predicted the changes between one laboratory's films no better than assuming none. In–Zn and In–Ga–Zn oxides read 0.45 to 0.75, and no oxide of Hf or Zr could be checked. Other temperatures are nearly unchecked, and the cold values can be much lower still, as Si₃N₄'s was at 100 K.", "at_300_k_w_per_m_k": 0.641, "along_x_y_and_z_at_300_k_w_per_m_k": [0.68, 0.623, 0.622], "by_temperature_w_per_m_k": {"100 K": 0.356, "150 K": 0.47, "200 K": 0.547, "250 K": 0.602, "300 K": 0.641, "400 K": 0.692, "500 K": 0.72, "600 K": 0.737}}, "dielectric_response": {"method": "Perturbation theory in r²SCAN+rVV10 by our DFT code, on a shifted 2×2×2 mesh, with the ions' part from the harmonic modes at Γ. One soft mode can dominate that part in a cell.", "known_error": "These weren't themselves checked against measurements. In 356 oxide cells both constants were a median 2% above those of a method in VASP, whose static constant erred by about 25% against measured oxides. That one was 1.6 to 1.8 times too high for five of nine films with much La or Zr, and only 0.4 to 0.6 of the four highest measured constants, those of Nb₂O₅, SrTa₂O₆, LaLuO₃ and a bismuth borate.", "electronic_dielectric_constant": 4.0, "static_dielectric_constant": 13.6, "mean_born_charges_e": {"O": -2.03, "Si": 3.58, "Sn": 4.26, "W": 5.58}}, "run_times": ["r²SCAN+rVV10 relaxation, perturbation theory with a field and Allen–Feldman sums in our DFT code (102 atoms): 667 s on 16 vCPUs (Intel Xeon)."]}